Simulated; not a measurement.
{"formula": "Rb3EuF6", "space_group": "R-3m", "property": "relaxed structure and formation energy", "method": {"name": "r²SCAN", "program": "dft", "known_error": "On oxides and halides in our tests, it missed measured formation enthalpies by 0.07 eV per atom and volumes by 1% on average. Its competing phases and elements may have used any of our builds. Put on one zero, their energies agreed within 0.13 meV per atom in nine of ten, but about one magnetic run in fifty ended in another state."}, "notes": ["A learned potential took the relaxation's first steps, and DFT finished it. No distortion of lower symmetry was looked for, except any that an order of spins or orbitals brings, so the crystal may be unstable against one.", "The hull is built from a list of measured and predicted phases of these elements, in the same method. Most of those were relaxed by a learned potential and then loosely by DFT, which in a few left the potential's cell as it was.", "A label such as Rb1 counts that element's sites, in the structure's order.", "The formation energy is relative to bcc Rb, distorted bcc Eu (antiferromagnetic in r²SCAN) and F₂ molecules.", "r²SCAN puts Eu's filled 4f levels too high, which narrows the gap of a compound of divalent Eu or closes it, and its volume can be 5% too small. It also binds trivalent Eu too weakly, by about 0.6 eV for each Eu atom beyond its usual error, in our test against measurement.", "Beside the open 4f shell of trivalent Ce, Eu or Yb, the gap in r²SCAN usually opens at the 4f levels, and was 4 to 8 times too narrow in our tests on five oxides.", "r²SCAN can choose the wrong magnetic order, or give one to a crystal that really has none."], "caution": "Some of these results are doubtful; see the notes after them.", "values": {"formation_energy_eV_per_atom": -3.312, "energy_above_hull_meV_per_atom": 62, "cohesive_energy_eV_per_atom": 4.28, "band_gap_eV": 0.99, "gap_is_direct": false, "least_direct_gap_eV": 1.01, "density_g_per_cm3": 3.69, "volume_Å3_per_atom": 23.49, "magnetic_order": "ferromagnetic", "kind_of_order_is_decided_in_this_method": false, "net_moment_μB_per_formula_unit": 6.0, "dimensions_of_bonding": 3, "is_polar": false, "nearest_neighbours_Å": {"Eu–F": 2.22, "Rb–F": 2.74}, "neighbours": {"Rb1": "6 F at 2.74 Å", "Rb2": "9 F (3 at 2.81 and 6 at 3.30 Å)", "Eu": "6 F at 2.22 Å [EuF₆ octahedron, angles 86 to 94°]", "F": "1 Eu at 2.22 Å and 4 Rb (1 at 2.74, 1 at 2.81 and 2 at 3.30 Å)"}, "shortest_distances_of_other_pairs_Å": {"Rb–Eu": 3.89}, "lowest_mixture_of_other_formulas": [{"formula": "Rb2EuF5", "space_group": "Pnma", "share_of_atoms": 0.8, "formation_energy_eV_per_atom": -3.5, "structure_is_from": "Alexandria"}, {"formula": "RbF", "space_group": "Fm-3m", "share_of_atoms": 0.2, "formation_energy_eV_per_atom": -2.87, "structure_is_from": "the Materials Project"}], "energy_above_that_mixture_meV_per_atom": 62}, "structure": {"cell": {"a": 6.567, "c": 18.866}, "sites": [["Rb", "3a", 0, 0, 0], ["Rb", "6c", 0, 0, 0.2136], ["Eu", "3b", 0, 0, 0.5], ["F", "18h", 0.1655, 0.8345, 0.5626]], "relaxed_in": "r²SCAN", "before_relaxation": {"source": "a calculated one from the Materials Project", "space_group": "Fm-3m", "cell": {"a": 9.815}, "sites": [["Rb", "4a", 0, 0, 0], ["Rb", "8c", 0.25, 0.25, 0.25], ["Eu", "4b", 0.5, 0.5, 0.5], ["F", "24e", 0.2719, 0, 0]]}}, "notes_on_the_results": {"notes": ["The lowest orders that were compared lie within 1 meV per magnetic atom of each other, so in this method the crystal would order only below about 10 K, if at all, unless other pairs of spins couple more strongly.", "The crystal's relaxation moved far from the starting structure.", "The crystal's relaxation began in space group Fm-3m with 10 atoms in the primitive cell, and didn't keep that symmetry.", "Another structure of this formula, one from Alexandria in space group C2/m, lies 29 meV per atom below the crystal. That structure has a formation energy of −3.341 eV per atom and 21.6 Å³ per atom, and is listed with 10 atoms in its primitive cell. On its own mesh of k-points, that structure's gap is 1.0 eV in r²SCAN (a full calculation may find another magnetic order, and a gap that differs by about 1 eV).", "Its Eu has a moment of about 6 μB, which marks it as trivalent, or nearly so. The real trivalent ion has no moment in its ground state, since its orbital moment, which is left out here, cancels its spin. r²SCAN also puts its one empty majority-spin 4f level at or just above the Fermi level, which closes any real gap or makes it far too narrow.", "The magnetic order is undecided, since the lowest states are too close to rank with confidence.", "The starting structure's symmetry leaves electrons in a partly filled degenerate level, so strains that split it were tried too, and led to this state.", "Spin–orbit coupling, which the search of orders leaves out, splits an f shell's levels by itself, so the real crystal may gain nothing by distorting.", "The band gap is indirect, from Γ to the zone-boundary point k = (0, 0, 1.5). Both edges of the gap belong to the majority spin. The least direct gap within one spin lies at the zone-boundary point k = (0, 0, 1.5). Here k is in the reciprocal axes of the conventional cell."]}, "run_times": {"relaxation_and_ground_state": ["r²SCAN single point, 10 runs (spin-polarised): from 18 s (10 atoms, 4×4×4 k-mesh, light settings) to 57 s (20 atoms, 54 k-points, light settings) on 4 vCPUs (Intel Xeon), summing to 4.7 min.", "r²SCAN single point, 2 runs (20 atoms, spin-polarised): 14 s (64 k-points, light settings) and 16 s (96 k-points) on 16 vCPUs (Intel Xeon).", "r²SCAN relaxation, 2 runs (spin-polarised, 5 steps): 23 s (10 atoms, 6×6×6 k-mesh) and 50 s (20 atoms, 36 k-points) on 16 vCPUs (Intel Xeon).", "r²SCAN single point, 4 runs (spin-polarised): from 14 s (10 atoms, 4×4×4 k-mesh, light settings) to 30 s (10 atoms, 200 k-points) on 4 vCPUs (Intel Xeon), summing to 84 s.", "r²SCAN single point, 3 runs (20 atoms, spin-polarised): from 9 s (32 k-points, light settings) to 23 s (80 k-points) on 16 vCPUs (Intel Xeon), summing to 46 s.", "r²SCAN relaxation, 2 runs (10 atoms, 108 k-points, spin-polarised): 7 s (2 steps) and 14 s (10 steps) on 16 vCPUs (Intel Xeon).", "r²SCAN single point with band energies (10 atoms, 200 k-points, bands at 65 k-points, spin-polarised): 20 s on 16 vCPUs (Intel Xeon).", "r²SCAN single point with band energies (10 atoms, 200 k-points, bands at 14 k-points, spin-polarised): 24 s on 4 vCPUs (Intel Xeon).", "Together these used 77 vCPU-minutes."]}}